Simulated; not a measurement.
{"formula": "SrZrTeO6", "space_group": "P-31c", "property": "relaxed structure and formation energy", "method": {"name": "r²SCAN", "program": "dft", "known_error": "On oxides and halides in our tests, it missed measured formation enthalpies by 0.07 eV per atom and volumes by 1% on average. Its competing phases and elements may have used any of our builds. Put on one zero, their energies agreed within 0.13 meV per atom in nine of ten, but about one magnetic run in fifty ended in another state."}, "notes": ["A learned potential took the relaxation's first steps, and DFT finished it. No distortion of lower symmetry was looked for, except any that an order of spins or orbitals brings, so the crystal may be unstable against one.", "The values with spin–orbit coupling rest on a further run, with no atom moved. All the others leave it out.", "The hull is built from a list of measured and predicted phases of these elements, in the same method. Most of those were relaxed by a learned potential and then loosely by DFT, which in a few left the potential's cell as it was.", "In our tests the cohesive energies of 22 transition metals missed by 0.4 eV per atom on average, and a compound carries its elements' errors in proportion.", "Our list of phases has no other structure of this formula, so none was compared.", "The gap in r²SCAN is typically 20 to 30% too narrow, by our tests."], "values": {"formation_energy_eV_per_atom": -2.534, "energy_above_hull_meV_per_atom": 21, "cohesive_energy_eV_per_atom": 5.51, "band_gap_eV": 3.68, "gap_is_direct": false, "least_direct_gap_eV": 3.8, "density_g_per_cm3": 5.0, "volume_Å3_per_atom": 14.85, "magnetic_order": "none", "formation_energy_with_spin_orbit_eV_per_atom": -2.526, "band_gap_with_spin_orbit_eV": 3.68, "least_direct_gap_with_spin_orbit_eV": 3.79, "dimensions_of_bonding": 3, "is_polar": false, "nearest_neighbours_Å": {"Te–O": 1.93, "Zr–O": 2.11, "Sr–O": 2.56}, "neighbours": {"Sr": "6 O at 2.56 Å [SrO₆ octahedron]", "Zr": "6 O at 2.11 Å [ZrO₆ octahedron, angles 74 to 96°]", "Te": "6 O at 1.93 Å [TeO₆ octahedron, angles 83 to 95°]", "O": "1 Te at 1.93 Å, 1 Zr at 2.11 Å (Te–O–Zr 101°) and 1 Sr at 2.56 Å"}, "lowest_mixture_of_other_formulas": [{"formula": "SrTeO4", "space_group": "Pbcn", "share_of_atoms": 0.667, "formation_energy_eV_per_atom": -1.962, "structure_is_from": "the Materials Project"}, {"formula": "ZrO2", "space_group": "P2_1/c", "share_of_atoms": 0.333, "formation_energy_eV_per_atom": -3.742, "structure_is_from": "the Materials Project"}], "energy_above_that_mixture_meV_per_atom": 21}, "structure": {"cell": {"a": 5.418, "c": 10.512}, "sites": [["Sr", "2b", 0, 0, 0], ["Zr", "2c", "1/3", "2/3", 0.25], ["Te", "2d", "2/3", "1/3", 0.25], ["O", "12i", 0.0242, 0.3891, 0.6465]], "relaxed_in": "r²SCAN", "before_relaxation": {"source": "a calculated one from the Alexandria database", "space_group": "P-31c", "cell": {"a": 5.482, "c": 10.642}, "sites": [["Sr", "2b", 0, 0, 0], ["Zr", "2c", "1/3", "2/3", 0.25], ["Te", "2d", "2/3", "1/3", 0.25], ["O", "12i", 0.0236, 0.3888, 0.6462]]}}, "notes_on_the_results": {"notes": ["Through its 6 O, Sr shares corners with 6 Zr and 6 Te. Through its 6 O, Zr shares edges with 3 Te, and corners with 6 Sr. Through its 6 O, Te shares edges with 3 Zr, and corners with 6 Sr.", "The formation energy is relative to fcc Sr (ferromagnetic in r²SCAN, unlike the real metal; the moments lower that metal by about 8 meV per Sr atom), ω-Zr (lower in r²SCAN than its usual form), trigonal Te and O₂ molecules.", "No moments survive from a start with parallel spins.", "The band gap is indirect, from M to Γ. The least direct gap lies at Γ."]}, "run_times": {"relaxation_and_ground_state": ["The learned potential PET-MAD, first guess at the structure, which DFT may not use (18 atoms): 9 s on 4 vCPUs (Intel Xeon).", "r²SCAN single point, 3 runs (18 atoms): from 9 s (32 k-points) to 20 s (196 k-points) on 4 vCPUs (AMD EPYC), summing to 44 s.", "r²SCAN relaxation (18 atoms, 48 k-points, 5 steps): 19 s on 4 vCPUs (AMD EPYC).", "r²SCAN single point with band energies, 2 runs (18 atoms, 48 k-points): 8 s (bands at 9 k-points) and 15 s (bands at 36 k-points) on 4 vCPUs (AMD EPYC).", "r²SCAN+SOC single point with band energies (18 atoms, 32 k-points, bands at 8 k-points): 9 s on 16 vCPUs (AMD EPYC).", "Together these used 8.7 vCPU-minutes."]}}